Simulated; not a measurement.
{"formula": "HfVB4", "space_group": "Immm", "property": "magnetic ground state among collinear orders", "method": {"name": "r²SCAN", "program": "dft", "known_error": "On metals of V to Ni other than oxides and halides in our tests, it told rightly whether a magnet has a net moment or is an antiferromagnet in 82 of 96, made strong magnets' net moments 14% too large on average, and gave moments to 13 of 22 that have no magnetic order. Its competing phases and elements may have used any of our builds. Put on one zero, their energies agreed within 0.13 meV per atom in nine of ten, but about one magnetic run in fifty ended in another state."}, "notes": ["The moments are spins alone, and a site's is that within a sphere whose radius is about 0.4 of its atom's shortest bond.", "The values with spin–orbit coupling rest on a further run, with no atom moved and the spins started along c. All the others leave it out.", "The polarisation is averaged over about 0.1 eV.", "Moments that are too large can reverse the polarisation's sign, as they do in iron.", "In our tests r²SCAN made most magnetic metals' net moments too large, a few by over half. A weak moment can be several times too large, and even a large one may not be real."], "caution": "Some of these results are doubtful; see the notes after them.", "structure": {"cell": {"a": 3.069, "b": 5.288, "c": 6.627}, "sites": [["Hf", "2a", 0, 0, 0], ["V", "2c", 0.5, 0.5, 0], ["B", "8l", 0, 0.334, 0.2478]], "relaxed_in": "r²SCAN", "starting_structure": "a calculated one from the Open Quantum Materials Database"}, "values": {"magnetic_order": "ferromagnetic", "kind_of_order_is_decided_in_this_method": true, "net_moment_μB_per_formula_unit": 0.7, "magnetisation_T": 0.15, "site_moments_μB": {"Hf": -0.03, "V": 0.7}, "spin_polarisation_at_fermi_level_percent": 22, "with_spin_orbit": {"sizes_of_spin_moments_μB": {"V": 0.73}, "net_spin_moment_μB_per_formula_unit": 0.74}, "without_it_on_the_same_k_points": {"sizes_of_spin_moments_μB": {"V": 0.73}, "net_spin_moment_μB_per_formula_unit": 0.73}, "list_of_orders": [{"order": "parallel spins", "energy_meV_per_magnetic_atom": 0}, {"order": "spins opposed in all of the V–V pairs at 3.07 Å, half at 4.51 Å and all at 5.29 Å", "energy_meV_per_magnetic_atom": 9.4}, {"order": "spins opposed in none of the V–V pairs at 3.07 Å, all at 4.51 Å and none at 5.29 Å", "energy_meV_per_magnetic_atom": 12.2}, {"order": "spins opposed in half of the V–V pairs at 3.07 Å, 1/4 at 4.51 Å and half at 5.29 Å (0.4 μB on V)", "energy_meV_per_magnetic_atom": 13.8}]}, "ground_state": {"method": "r²SCAN", "program": "dft", "energy_above_hull_meV_per_atom": 77}, "notes_on_the_results": {"notes": ["By their coarse meshes of k-points, the list's energies can be several meV off.", "Another structure of this formula, one built by analogy with a form of HfTaB₄, in space group P6/mmm, lies 36 meV per atom below the crystal.", "This is the lowest state found from nine collinear starts. The list's distances and energies, per V, are from rougher runs with fewer k-points, on the structure relaxed from parallel spins. With the two compared states relaxed and with the full k-points, the best other state lies 16.0 meV per V higher. The list leaves out further states, from +19.7 up."]}}